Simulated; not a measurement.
{"formula": "SrHfVO5", "space_group": "C2/c", "property": "a calculation that gave no result", "of": {"calculation": "magnetocrystalline anisotropy", "settings": {"functional": "r2SCAN", "self-consistent": false}}, "method": {"name": "magnetocrystalline anisotropy, for the crystal as relaxed in r²SCAN+U (U = 1 eV on V)", "program": "dft"}, "notes": ["The remaining notes are on the crystal's structure and ground state.", "r²SCAN+U can choose the wrong magnetic order, or give one to a crystal that really has none.", "A U can give moments to a compound with one d electron that really has none, as it does the metal SrVO₃, and VO₂, whose ions really pair."], "caution": "The crystal's structure or ground state is in some doubt; see the notes after the results.", "structure": {"cell": {"a": 6.863, "b": 9.468, "c": 7.537, "beta": 112.28}, "sites": [["Sr", "4e", 0, 0.3279, 0.25], ["Hf", "4a", 0, 0, 0], ["V", "4e", 0, 0.6792, 0.25], ["O", "4e", 0, 0.0733, 0.25], ["O", "8f", 0.0953, 0.2053, 0.61], ["O", "8f", 0.1785, 0.4412, 0.915]], "relaxed_in": "r²SCAN+U (U = 1 eV on V)", "starting_structure": "a calculated one from the Alexandria database"}, "ground_state": {"method": "r²SCAN+U", "program": "dft", "energy_above_hull_meV_per_atom": 66, "magnetic_order": "ferromagnetic", "kind_of_order_is_decided_in_this_method": false}, "notes_on_the_results": {"notes": ["The anisotropy is not settled, since second variation couldn't be solved, and self-consistent runs alone aren't made for an order of so low a symmetry. The finest k-mesh has 84 points, with a smearing of 0.05 eV.", "The remaining notes are on the crystal's structure and ground state.", "The magnetic order is undecided, since the lowest states are too close to rank with confidence.", "The gap depends on the order: in r²SCAN+U and on the same k-points, another state, with opposed spins and no net moment, has a gap that is 0.31 eV wider."]}, "run_times": {"this_calculation": ["r²SCAN single point with force-theorem magnetic anisotropy, stopped by an error (16 atoms, 84 k-points, spin-polarised): 38 s on 16 vCPUs (AMD EPYC).", "r²SCAN single point (16 atoms, 84 k-points, spin-polarised): 21 s on 16 vCPUs (AMD EPYC).", "pymatgen, Ewald sums of magnetic dipoles: 1 s on 4 vCPUs (AMD EPYC).", "Together these used 16 vCPU-minutes."]}}